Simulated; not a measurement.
{"formula": "CuAlTeS", "space_group": "I2_12_12_1", "property": "Seebeck coefficient against doping and temperature", "of": {"carriers": "holes"}, "method": {"name": "Boltzmann equation at a constant relaxation time, on r²SCAN's bands with spin–orbit coupling", "program": "The DFT code and BoltzTraP2 26.3.1", "known_error": "In our only tests with gaps over 1 eV in r²SCAN, on three oxides and TiCoSb, whose gaps reach 2.2 eV, it fell short of all 14 measured coefficients, typically by a third."}, "notes": ["BoltzTraP2 interpolated the bands from 226 k-points that symmetry leaves distinct, and misses further points near the edges by about 2 meV.", "Each mass is that of one parabolic band with as many holes and the same conductivity or Seebeck coefficient.", "The values without an axis are for grains of all orientations side by side.", "While one sign of carrier conducts, the coefficient depends on how the relaxation time changes with energy, and not on its length. The second set of values has scattering in proportion to the density of states, which in doped crystals missed measurements by more, nearly always falling short, and sometimes had the wrong sign.", "Doping only moves the Fermi level in the static crystal's bands, which is crude at 10²¹ per cm³. Phonon drag and polarons are left out, and whether the crystal can be so doped or so heated isn't calculated.", "The remaining notes are on the crystal's structure and ground state.", "r²SCAN puts Cu's and Ag's filled d levels too high, so such a compound's gap is typically 0.6 to 1.1 eV too narrow, and can close."], "caution": "Some of these results are doubtful; see the notes after them.", "values": {"net_doping_per_cm3": [1e+18, 1e+19, 1e+20, 1e+21], "seebeck_coefficient_microvolt_per_K": {"300 K": [483, 302, 199, 114], "600 K": [713, 516, 331, 167], "900 K": [747, 583, 387, 200]}, "seebeck_coefficient_with_scattering_by_density_of_states_microvolt_per_K": {"300 K": [352, 164, 24, 39], "600 K": [519, 323, 143, 55], "900 K": [227, 420, 235, 95]}, "seebeck_coefficient_by_axis_microvolt_per_K": {"a": {"300 K": [471, 291, 200, 118], "600 K": [715, 518, 335, 171], "900 K": [760, 587, 391, 204]}, "b": {"300 K": [503, 322, 216, 117], "600 K": [726, 529, 341, 170], "900 K": [756, 586, 390, 199]}, "c": {"300 K": [479, 294, 167, 89], "600 K": [676, 480, 295, 145], "900 K": [679, 561, 367, 189]}}, "conductivity_over_relaxation_time_1e18_per_ohm_m_s": {"300 K": [0.039, 0.37, 3.0, 24], "600 K": [0.025, 0.25, 2.4, 21], "900 K": [0.02, 0.2, 1.9, 18]}, "conductivity_over_relaxation_time_by_axis_1e18_per_ohm_m_s": {"a": {"300 K": [0.056, 0.52, 3.9, 33], "600 K": [0.034, 0.34, 3.3, 29], "900 K": [0.028, 0.28, 2.7, 25]}, "b": {"300 K": [0.038, 0.37, 3.2, 29], "600 K": [0.029, 0.28, 2.8, 25], "900 K": [0.024, 0.23, 2.3, 21]}, "c": {"300 K": [0.023, 0.22, 1.8, 9.7], "600 K": [0.012, 0.12, 1.1, 8.1], "900 K": [0.0087, 0.083, 0.81, 6.8]}}, "undoped_seebeck_coefficient_microvolt_per_K": {"600 K": -550, "900 K": -387}, "undoped_seebeck_coefficient_with_scattering_by_density_of_states_microvolt_per_K": {"600 K": -918, "900 K": -620}, "undoped_seebeck_coefficient_by_axis_microvolt_per_K": {"a": {"600 K": -412, "900 K": -288}, "b": {"600 K": -486, "900 K": -335}, "c": {"600 K": -778, "900 K": -558}}, "undoped_conductivity_over_relaxation_time_1e18_per_ohm_m_s": {"600 K": 8.9e-05, "900 K": 0.0073}, "undoped_conductivity_over_relaxation_time_by_axis_1e18_per_ohm_m_s": {"a": {"600 K": 9.4e-05, "900 K": 0.0078}, "b": {"600 K": 8.9e-05, "900 K": 0.0074}, "c": {"600 K": 8.3e-05, "900 K": 0.0067}}, "undoped_carriers_of_each_sign_per_cm3": {"600 K": 740000000000000.0, "900 K": 6.8e+16}, "fermi_level_below_the_valence_band_top_eV": {"300 K": [-0.07, 0.0, 0.07, 0.17], "600 K": [-0.25, -0.13, 0.0, 0.14], "900 K": [-0.46, -0.28, -0.1, 0.1]}, "conductivity_mass_in_electron_masses": {"300 K": [0.72, 0.76, 0.95, 1.2], "600 K": [1.1, 1.1, 1.2, 1.4], "900 K": [1.4, 1.4, 1.4, 1.6]}, "seebeck_mass_in_electron_masses": {"300 K": [0.92, 1.0, 2.1, 4.2], "600 K": [2.7, 2.8, 3.0, 3.6], "900 K": [3.1, 3.1, 3.1, 3.2]}, "highest_power_factor_over_relaxation_time_1e10_W_per_m_K2_s": {"300 K": 31, "600 K": 58, "900 K": 71}, "doping_at_that_power_factor_per_cm3": {"300 K": 9e+20, "600 K": 1e+21, "900 K": 1e+21}, "seebeck_coefficient_at_that_power_factor_microvolt_per_K": {"300 K": 122, "600 K": 167, "900 K": 200}, "gap_of_these_bands_eV": 1.11}, "structure": {"cell": {"a": 5.676, "b": 5.689, "c": 11.198}, "sites": [["Cu", "4c", 0, 0.25, 0.1009], ["Al", "4c", 0, 0.25, 0.6105], ["Te", "4a", 0.2376, 0, 0.25], ["S", "4b", 0.25, 0.5139, 0]], "relaxed_in": "r²SCAN", "starting_structure": "a calculated one from the Open Quantum Materials Database"}, "ground_state": {"method": "r²SCAN", "program": "dft", "energy_above_hull_meV_per_atom": 71, "magnetic_order": "none"}, "notes_on_the_results": {"notes": ["The undoped crystal's own electrons and holes change the coefficient by 10 μV/K or more up to 10¹⁸ per cm³ at 900 K, and the second set's often at heavier doping and lower temperature too. Those values hang on the gap, and on giving electrons and holes the same relaxation time. r²SCAN usually makes a gap too narrow. HSE06 gives these bands a gap of 1.65 eV.", "The bands have a gap of 1.11 eV, against a gap of 1.18 eV without spin–orbit coupling.", "Within 0.3 eV of their top, the valence bands have maxima at Γ (one valley), at the zone-boundary point k = (0.5, 0.5, 0) (2 valleys, 0.10 eV lower), at Γ (one valley, 0.15 eV lower), at the zone-boundary point k = (0.5, 0.5, 0.5) (2 valleys, in one spin–orbit branch, 0.25 eV lower) and further off at other points. Here k is in the reciprocal axes of the conventional cell. Valleys with a barrier of under 15 meV between them count as one. Where the coupling parts the spins, a valley that is named for a point may lie beside it.", "The undoped values hang on the gap, and the coefficient above all on the assumption that electrons and holes have the same relaxation time. At 600 and 900 K they hold only for a perfect crystal, since a real one's defects can outnumber so few carriers. At 600 K the coefficient can be tens of μV/K off, since the sums count no state over 18 kT from the Fermi level. At 300 K the gap is too wide for the sums to give them.", "The highest power factor is sought among the dopings of 10¹⁷ to 10²¹ per cm³ that give the coefficient the carriers' own sign, and leave the Fermi level within 0.5 eV of the gap. At 600 and 900 K it is still rising at one of those limits."]}, "run_times": {"this_property": ["r²SCAN+SOC single point with band energies, 3 runs (8 atoms, 48 k-points): from 15 s (bands at 86 k-points) to 53 s (bands at 132 k-points) on 16 vCPUs, summing to 97 s.", "BoltzTraP2, band interpolation and Boltzmann transport (8 atoms, 12 bands, 226 irreducible k-points): 5 s on 4 vCPUs (AMD EPYC).", "BoltzTraP2, band interpolation and search for valleys (8 atoms, 12 bands, 226 irreducible k-points): 3 s on 4 vCPUs (AMD EPYC).", "Together these used 26 vCPU-minutes."]}}